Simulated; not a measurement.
{"formula": "VW4Mo", "space_group": "C2/m", "property": "electric field gradients and quadrupole couplings", "method": {"name": "r²SCAN", "program": "dft", "known_error": "In our tests on 74 crystals, 83 quadrupole couplings of various elements lay typically 10% from the measured ones, and within 25% four times in five, though small ones can be far off."}, "notes": ["The gradients are for atoms at rest. Vzz is the tensor's principal value of largest size. A coupling is the size of eQVzz/h, for the isotope's tabulated quadrupole moment Q (Stone, IAEA, INDC(NDS)-0833, 2021). A site's number counts its element's sites in the structure's order.", "Spin–orbit coupling is left out, which can move the gradients at and beside W. In our tests it moved some heavy elements' by next to nothing, and Bi's in Bi₂Se₃ by over half.", "We haven't compared a gradient at W1 and W2 with measurement, so the known error doesn't cover it."], "caution": "Some of these results are doubtful; see the notes after them.", "values": {"sites": {"V": {"Vzz_1e21_V_per_m2": 0.51, "asymmetry": 0.32, "Vzz_axis": "at 48° to its shortest bond (to W)", "isotope": "51V", "quadrupole_coupling_size_MHz": 0.641, "highest_NQR_line_MHz": 0.136}, "W1": {"Vzz_1e21_V_per_m2": -1.79, "asymmetry": 0.29}, "W2": {"Vzz_1e21_V_per_m2": 1.26, "asymmetry": 0.89}, "Mo": {"Vzz_1e21_V_per_m2": -0.62, "asymmetry": 0.21, "isotope": "95Mo", "quadrupole_coupling_size_MHz": 0.332, "highest_NQR_line_MHz": 0.099}}}, "structure": {"cell": {"a": 9.903, "b": 3.137, "c": 6.266, "beta": 108.42}, "sites": [["V", "2a", 0, 0, 0], ["W", "4i", 0.3343, 0, 0.1648], ["W", "4i", 0.3345, 0, 0.6695], ["Mo", "2c", 0, 0, 0.5]], "relaxed_in": "r²SCAN", "starting_structure": "a calculated one from the Alexandria database"}, "ground_state": {"method": "r²SCAN", "program": "dft", "energy_above_hull_meV_per_atom": 7, "magnetic_order": "none"}, "notes_on_the_results": {"notes": ["By Löwdin's projections, V's d orbitals hold 3.92 electrons, and dxy + dx²−y² − (dxz + dyz)/2 − dz² is +0.01, with z along the axis of Vzz. These counts move charge from anions to cations, so they compare only between sites with like neighbours, and to about 0.03 electron. A positive imbalance makes Vzz more positive, but uneven p orbitals, which aren't counted, often outweigh it.", "At W1, W2 and Mo, a coarser mesh of k-points may change the gradient by up to a quarter, or by 0.04 × 10²¹ V/m² where it is small.", "Where the asymmetry is near 1, Vzz's sign and axis say little.", "The remaining notes are on the crystal's structure and ground state.", "Another structure of this formula, one from Alexandria in space group P-3m1, lies 7 meV per atom below the crystal."]}, "run_times": {"this_property": ["r²SCAN single point with electric field gradients, 2 runs (6 atoms): 16 s (2,160 k-points) and 32 s (4,500 k-points) on 16 vCPUs (AMD EPYC).", "r²SCAN single point (6 atoms, 972 k-points): 34 s on 4 vCPUs (AMD EPYC).", "Together these used 15 vCPU-minutes."]}}